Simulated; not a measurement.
{"step": "C2* → 2 C*", "face": "Mo₃Si(110)", "about": "Part of a network of reactions for the thermal atomic layer deposition of Mo3Si on itself. The slab was cut from the crystal at rev-vdW-DF2's lattice (a = 4.891 Å), and is 6.7 Å thick, with its lowest 44% of atoms held and Si outermost. In rev-vdW-DF2 it had the lowest surface energy of 15 endings of 5 low-index faces that aren't polar, each in its smallest cell, at chemical potentials midway between those of the film's equilibria with its two neighbouring solids. In rev-vdW-DF2's tests of this slab with Cl, CO and an adatom, a finer k-mesh than the energies' moved an energy of adsorption by up to 0.008 eV (0.5%), a wider cell (where the site was the same) by 0.005 eV (0.3%), and more held layers by 0.05 eV (3.1%), where the percentages are of those energies' mean size.", "method": "Plane-wave PAW DFT in our DFT code. rev-vdW-DF2 made the structures and vibrations, from starts that learned potentials proposed, and r²SCAN+rVV10, optB88-vdW and RPBE are single points on those structures. optB88-vdW is close kin to rev-vdW-DF2, so their agreement shows little, and RPBE has no dispersion, so it binds large fragments too weakly. A star marks what is adsorbed. Each fragment is alone in its cell on a clean face, where a film that grows is crowded and rough. Energies are electronic, with no zero-point energy unless they say so. The slab is Mo48Si24, with its lowest 32 atoms held, in a cell of 1.35 nm² by 20 Å, with a dipole correction. Its k-mesh is 2×2 shifted for structures and 3×3 shifted for energies, which are extrapolated from a Gaussian smearing of 0.2 eV. Each energy had a search for lower electronic states. rev-vdW-DF2's also tested for a magnet, and the other methods have spin only where it found one. Wavenumbers are with the slab held still, so by the reduced mass the stretch of a bond to one of its atoms is too low, by up to about half where that atom is much the lighter. Reactants and products are each at their lowest found, and apart, from runs that aren't among those timed here. Atoms count as bonded within 1.22 times the sum of their covalent radii plus 0.1 Å, and hollows of different stacking aren't told apart.", "search": "The learned potential PET-MAD began 18 scans and 40 guesses with the bonds half made, and refined the lowest, which it also tried at 24 other places. Another learned potential climbed from 32 copies of the lowest tops. DFT tried 2 of the lowest paths, and a lower one may exist. Moves between sites and conformers are taken to be faster than the step. One calculator jumped between all these structures, which is the likely cause of any warning on its trajectory's energy.", "known_errors": ["Against 15 barriers of small molecules on Ru, Rh, Ir and NiAl, derived from measurements (three are those of functionals that match molecular beams, one of them RPBE), the mean absolute error was 0.41 eV (46% of the mean size) in rev-vdW-DF2, 0.50 (55%) in r²SCAN+rVV10, 0.35 (39%) in optB88-vdW and 0.16 (18%) in RPBE. On average rev-vdW-DF2 put the 7 from the gas 0.56 eV (77%) too low, the 5 splittings on the surface 0.29 eV (31%) too low and the 3 recombinations 0.28 eV (22%) too high. In rev-vdW-DF2, 29 differences between them of over 0.2 eV (0.87 on average) were 58% off, and 86% had the right sign. So rev-vdW-DF2 missed our pass mark (0.2 eV and 25%, with differences under 50% off and 85% right in sign). RPBE met it. Trends between faces are barely tested. No measured case had a halogen, a precursor or a large ligand, or was on Mo or a silicide.", "No measured case had B, Si, P, a bare cluster or a C–C scission, and the error in an energy of formation grows with each atom.", "A random 162 steps were searched again on PET-MAD alone, about three times as hard and from another seed. In rev-vdW-DF2 its top was over 0.1 eV lower (about 14% of a typical barrier) in 24, and that much higher in 11. Only 10 of the lower ones were converged saddles that lead to the products, and those were at most 0.5 eV lower.", "As a test of the program alone, VASP made r²SCAN+rVV10 single points on the same structures for 1099 steps of smaller fragments without spin. Its barriers differed from our DFT code's by a mean 0.004 eV (0.6% of their mean size), and by at most 0.03."], "outcome": "The top is a saddle that was converged on DFT's forces, with a negative curvature along its mode. DFT relaxations from its two sides gave the structures before and after it. Those could stop at 0.05 eV/Å, so either may be a shelf and no true minimum.", "top_above_the_reactants_eV": {"rev-vdW-DF2": 1.71, "r²SCAN+rVV10": 1.89, "optB88-vdW": 1.79, "RPBE": 1.66, "range": "0.23 eV, 13% of their mean size (0.18 eV without RPBE)"}, "reaction_energy_eV": {"rev-vdW-DF2": 1.4, "r²SCAN+rVV10": 1.55, "optB88-vdW": 1.43, "RPBE": 1.37, "range": "0.18 eV, 13% of their mean size (0.15 eV without RPBE)", "signs": "agree"}, "rates": {"about": "By transition-state theory, at kT/h over the highest in free energy of the top and the two sides, with no tunnelling, diffusion or count of equivalent paths. Where two fragments meet, a constant is per site, and is to be multiplied by both coverages. The adsorbate's atoms vibrate harmonically on a rigid slab, with imaginary modes and those under 50 cm⁻¹ raised to that, which understates the entropy of what is loosely bound.", "°C": [200, 300, 400], "forward": {"rev-vdW-DF2_zero_point_change_to_the_top_eV": -0.08, "rev-vdW-DF2_prefactor_over_the_top_at_300_°C_per_s": "6.8e+12", "log10_rate_constant_per_s": {"rev-vdW-DF2": [-4.6, -1.5, 0.6], "r²SCAN+rVV10": [-6.5, -3.1, -0.7], "optB88-vdW": [-5.4, -2.2, 0.1], "RPBE": [-4.1, -1.1, 1.0], "range": [2.4, 2.0, 1.7], "range_without_RPBE": [1.9, 1.6, 1.3]}}, "backward": {"rev-vdW-DF2_zero_point_change_to_the_top_eV": -0.03, "rev-vdW-DF2_prefactor_over_the_top_at_300_°C_per_s": "7.4e+12", "log10_rate_constant_per_s": {"rev-vdW-DF2": [9.8, 10.4, 10.8], "r²SCAN+rVV10": [9.6, 10.2, 10.6], "optB88-vdW": [9.4, 10.0, 10.5], "RPBE": [10.0, 10.5, 10.9], "range": [0.6, 0.5, 0.4], "range_without_RPBE": [0.4, 0.4, 0.3]}}}, "in_rev-vdW-DF2": {"apart": {"C2*": "C to 2 Mo and 1 Si (×2)", "C*": "C to 3 Mo and 1 Si"}, "along_the_path": {"before": {"eV_against_the_top_on_the_structures_mesh": -1.52, "parting_C1–C2_Å": 1.38, "bonded": "C to 2 Mo and 1 Si (×2)"}, "top": {"eV_against_the_top_on_the_structures_mesh": 0.0, "parting_C1–C2_Å": 2.1, "bonded": "C to 3 Mo and 1 Si (×2)"}, "after": {"eV_against_the_top_on_the_structures_mesh": -0.22, "parting_C1–C2_Å": 2.82, "bonded": "C to 3 Mo and 1 Si (×2)"}}, "at_the_top": {"bonds_to_the_slab_Å": {"C1–Si(s)": [1.96], "C1–Mo(s)": [2.1, 2.17, 2.31], "C2–Si(s)": [1.96], "C2–Mo(s)": [2.09, 2.16, 2.31]}, "bader_charge_e": -2.58, "bader_charges_e": {"C1": -1.29, "C2": -1.29}, "work_function_eV": {"clean": 4.7, "with_it": 4.8}, "d_band_centre_of_the_bonded_atoms_when_clean_eV": -0.35, "largest_move_of_a_slab_atom_Å": 0.26, "wavenumbers_cm-1": "296i 271 455 478 546 561", "structure_Å": "C1 0.00 0.00 0.15; C2 -1.21 1.71 0.15; Mo(s) -0.61 0.86 -1.75; Mo(s) 1.41 -0.59 -1.58; Mo(s) -0.91 -1.78 -0.50; Si(s) 1.33 1.43 0.14; Mo(s) -2.62 2.31 -1.58; Mo(s) -0.31 3.49 -0.50; Si(s) -2.55 0.28 0.14"}}, "run_times": ["a search for a fragment's poses with the learned potential PET-MAD (74 atoms): 88 s on 16 vCPUs (Intel Xeon).", "a search for a step's saddles with the learned potential PET-MAD (74 atoms): 571 s on 16 vCPUs (Intel Xeon).", "rev-vdW-DF2 search for a saddle and its ends in our DFT code, with the learned potential PET-MAD choosing the steps (74 atoms): 490 s on 16 vCPUs (AMD EPYC).", "rev-vdW-DF2 relaxation of a slab in our DFT code (72 atoms): 31 s on 16 vCPUs (AMD EPYC).", "rev-vdW-DF2 single point on a slab in our DFT code, with a search for lower electronic states, 3 runs (72 to 74 atoms): 20 to 358 s each on 16 vCPUs (AMD EPYC).", "r²SCAN+rVV10 single point on a slab in our DFT code, with a search for lower electronic states, 2 runs (72 to 74 atoms): 105 to 552 s each on 16 vCPUs (AMD EPYC, Intel Xeon).", "optB88-vdW single point on a slab in our DFT code, with a search for lower electronic states, 2 runs (72 to 74 atoms): 42 to 49 s each on 16 vCPUs (AMD EPYC).", "RPBE single point on a slab in our DFT code, with a search for lower electronic states, 2 runs (72 to 74 atoms): 29 to 42 s each on 16 vCPUs (AMD EPYC).", "searches for saddles and their ends with a learned potential, and not DFT (74 atoms): 20 s on one shared H100.", "rev-vdW-DF2 force constants of an adsorbate by finite differences in our DFT code (74 atoms): 153 s on 16 vCPUs (AMD EPYC)."]}